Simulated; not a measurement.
{"material": "amorphous Ba₃₇Hf₃₄Ta₂₉ oxide", "family": "optical oxide films and glasses", "design": {"base": "Hf", "second": "Ba", "second_percent": 37, "third": "Ta", "third_percent": 29, "fourth": null, "fourth_percent": 0}, "nominal_atomic_percent": {"Ba": 13.33, "Hf": 12.25, "O": 63.96, "Ta": 10.45}, "method": "One cell of this glass, which learned potentials quenched from the melt and DFT then relaxed. One cell's values scatter about the glass's. Springs kept the hot anions from pairing. So fast a quench leaves more disorder than a real glass has, and the composition may really crystallise or unmix. VASP then calculated the cells in r²SCAN+rVV10 at one k-point, without spin. A cell counts as relaxed if no force is over 0.15 eV/Å. A learned potential proposes how the ions follow a strain or a field, and directions in which it slides are pinned. That can leave one cell's modulus a fifth too high. The moduli are Voigt's averages, an upper bound. Neighbours are counted within 1.32 times the cation's usual distance to its three nearest anions, and their means are over the cations. The mean bond length averages each kind of bond's median. The formation energy is from the elements' crystals and molecules, whose runs had their own cutoff and k-meshes, with no correction. The electrons' responses are plain r²SCAN's. The spectrum is of independent electrons on a finer mesh, with the empty bands raised by HSE06's shift. Tauc's line is fitted where α is 30,000 to 200,000 per cm, and no gap is given where it ends well below the cells' lowest transitions. The index is at 633 nm, from ε∞ in a finite field, with that spectrum's dispersion.", "check_against_measurements": {"summary": "Against measurements on dense films and bulk glasses of oxides and oxynitrides, this method's mean error, and its root-mean-square error in a change, were: density 1% low and 5% (45 cases); Young's modulus 18% low and 21% (29 cases); index 1% high and 3% (34 cases); dielectric constant κ 3% low and 37% (76 cases); Tauc gap 13% low and 23% (31 cases, and 1 with no value). Over amorphous materials of all sorts, they were 1% high and 2% for 50 bond lengths, and 1% high and 13% for 53 coordination numbers. No formation energy or thermal conductivity was compared.", "properties": {"density": {"bar": "met", "least_change_taken_as_resolved": "12%"}, "Young's modulus": {"bar": "missed, with an error in a change of 21% (23% among films), against a bar of 11% and 64% for predicting no change", "least_change_taken_as_resolved": "26%"}, "refractive index": {"bar": "missed, with an error in a change of 4.1% among films, against a bar of 3.5% and 19% for predicting no change", "least_change_taken_as_resolved": "7%"}, "dielectric constant κ": {"bar": "missed, with an error in a change of 37% (45% among films), against a bar of 15% and 90% for predicting no change", "least_change_taken_as_resolved": "57%"}, "Tauc gap": {"bar": "missed, with an error in a change of 23%, against a bar of 9% and 39% for predicting no change", "least_change_taken_as_resolved": "26%"}, "mean bond length": {"bar": "missed, with an error in a change of 2.7% among films, against a bar of 2% and 22% for predicting no change", "least_change_taken_as_resolved": "4%"}, "mean coordination number": {"bar": "missed, with an error in a change of 13% (15% among films), against a bar of 10% and 69% for predicting no change", "least_change_taken_as_resolved": "17%"}}}, "atoms_in_the_cell": {"Ba": 13, "Hf": 12, "O": 62, "Ta": 10}, "density_g_per_cm3": 7.298, "mean_coordination": 6.543, "mean_bond_length_angstrom": 2.358, "formation_energy_ev_per_atom": -3.429, "static_dielectric_constant": 15.212, "refractive_index": 1.935, "tauc_gap_ev": 5.421, "electronic_dielectric_constant": 3.636, "hse06_gap_between_levels_at_gamma_ev": 5.199, "failures": ["It gave no elastic constants. They came out unstable, which this method's noise can cause."], "structure_from_the_learned_potential": {"cubic_cell_side_angstrom": 11.571, "positions_angstrom": {"Ba": [[5.928, 7.738, 4.488], [0.671, 9.559, 11.044], [7.88, 9.302, 0.999], [10.818, 0.65, 2.302], [2.031, 9.445, 4.069], [1.919, 5.816, 9.897], [5.346, 9.607, 9.317], [2.566, 11.489, 7.068], [3.904, 3.713, 5.983], [7.12, 1.426, 7.316], [6.95, 1.657, 0.343], [2.44, 6.366, 2.168], [5.854, 5.565, 8.834]], "Hf": [[11.198, 2.799, 6.307], [7.766, 11.115, 4.217], [9.955, 4.008, 3.418], [10.553, 10.846, 6.407], [11.446, 7.822, 7.284], [10.117, 8.462, 4.125], [9.601, 6.614, 9.651], [8.556, 4.962, 6.404], [9.586, 3.334, 9.205], [0.673, 1.747, 9.962], [0.87, 5.559, 5.046], [6.897, 3.269, 4.027]], "O": [[3.138, 1.643, 2.192], [5.841, 10.451, 3.942], [10.553, 2.401, 4.444], [9.719, 4.903, 1.408], [7.432, 10.909, 10.359], [1.223, 0.725, 0.138], [3.678, 4.084, 8.795], [9.283, 3.114, 7.159], [1.447, 6.541, 7.241], [8.284, 4.827, 4.373], [1.316, 3.829, 6.027], [6.846, 3.752, 6.124], [9.663, 7.437, 0.034], [3.728, 7.422, 8.65], [7.503, 6.798, 6.471], [1.291, 3.491, 11.037], [11.424, 8.255, 2.403], [5.558, 2.177, 2.54], [2.325, 10.413, 1.665], [9.713, 8.814, 6.223], [3.858, 4.487, 1.001], [4.051, 8.382, 2.636], [2.601, 4.112, 3.568], [10.39, 2.514, 11.056], [6.429, 1.258, 4.629], [10.951, 10.317, 4.428], [8.694, 1.502, 9.458], [3.613, 8.983, 6.223], [8.351, 2.88, 2.73], [9.123, 7.152, 2.861], [11.17, 0.144, 9.406], [0.185, 0.854, 6.476], [9.3, 10.137, 8.25], [8.845, 0.127, 5.807], [11.341, 7.644, 9.342], [9.876, 10.611, 11.467], [2.409, 1.443, 9.14], [8.216, 9.184, 4.088], [3.506, 0.371, 4.572], [6.752, 9.429, 7.0], [2.543, 6.687, 4.902], [10.484, 4.93, 10.249], [2.744, 7.961, 0.16], [11.497, 7.412, 5.223], [3.478, 10.549, 10.955], [8.288, 11.536, 2.417], [11.498, 5.551, 3.262], [11.433, 2.962, 8.491], [4.725, 6.153, 6.461], [4.191, 1.61, 11.18], [10.496, 4.782, 5.604], [8.363, 4.943, 8.814], [7.88, 7.8, 9.18], [4.605, 1.466, 7.76], [0.577, 9.668, 7.123], [5.547, 8.684, 0.111], [4.776, 11.183, 1.635], [5.273, 4.393, 3.624], [9.776, 6.656, 7.581], [6.023, 2.9, 9.659], [0.436, 5.87, 0.605], [11.425, 3.088, 2.027]], "Ta": [[3.016, 0.434, 0.652], [4.232, 2.395, 9.354], [3.291, 7.265, 6.817], [11.297, 3.974, 0.411], [3.937, 9.167, 0.925], [10.469, 6.715, 1.604], [3.932, 3.456, 2.469], [8.161, 8.359, 7.364], [9.245, 11.246, 9.821], [4.912, 0.445, 3.413]]}}, "structure_relaxed_by_dft": {"cubic_cell_side_angstrom": 11.526, "positions_angstrom": {"Ba": [[5.902, 7.701, 4.455], [0.663, 9.505, 10.998], [7.838, 9.269, 1.02], [10.82, 0.618, 2.309], [2.024, 9.416, 4.078], [1.906, 5.797, 9.845], [5.319, 9.597, 9.245], [2.572, 11.408, 7.069], [3.894, 3.647, 5.997], [7.101, 1.418, 7.299], [7.0, 1.667, 0.408], [2.414, 6.37, 2.155], [5.821, 5.575, 8.815]], "Hf": [[11.158, 2.781, 6.289], [7.727, 11.097, 4.205], [9.913, 3.986, 3.399], [10.529, 10.794, 6.395], [11.4, 7.759, 7.231], [10.087, 8.432, 4.101], [9.544, 6.582, 9.605], [8.537, 4.963, 6.386], [9.543, 3.319, 9.167], [0.673, 1.725, 9.926], [0.894, 5.501, 4.998], [6.856, 3.291, 4.028]], "O": [[3.116, 1.631, 2.217], [5.812, 10.417, 3.926], [10.488, 2.373, 4.431], [9.661, 4.877, 1.394], [7.397, 10.865, 10.296], [1.197, 0.719, 0.154], [3.659, 4.054, 8.763], [9.243, 3.116, 7.132], [1.446, 6.478, 7.194], [8.25, 4.827, 4.361], [1.331, 3.789, 6.02], [6.81, 3.746, 6.111], [9.581, 7.4, 0.015], [3.706, 7.412, 8.613], [7.455, 6.783, 6.437], [1.294, 3.461, 10.991], [11.367, 8.24, 2.362], [5.521, 2.196, 2.555], [2.313, 10.362, 1.661], [9.687, 8.765, 6.184], [3.814, 4.488, 0.995], [4.048, 8.352, 2.613], [2.546, 4.138, 3.575], [10.34, 2.488, 11.014], [6.399, 1.269, 4.627], [10.934, 10.28, 4.416], [8.681, 1.482, 9.404], [3.641, 8.954, 6.185], [8.294, 2.885, 2.706], [9.072, 7.124, 2.857], [11.144, 0.108, 9.34], [0.21, 0.844, 6.45], [9.273, 10.056, 8.215], [8.818, 0.118, 5.805], [11.284, 7.606, 9.292], [9.837, 10.579, 11.448], [2.421, 1.404, 9.14], [8.188, 9.173, 4.062], [3.489, 0.391, 4.596], [6.724, 9.435, 6.94], [2.539, 6.696, 4.869], [10.447, 4.901, 10.204], [2.741, 7.915, 0.125], [11.467, 7.365, 5.177], [3.456, 10.518, 10.894], [8.241, 11.523, 2.397], [11.439, 5.534, 3.225], [11.394, 2.932, 8.457], [4.699, 6.102, 6.443], [4.198, 1.626, 11.177], [10.479, 4.762, 5.573], [8.314, 4.931, 8.792], [7.825, 7.775, 9.134], [4.604, 1.435, 7.75], [0.599, 9.601, 7.075], [5.538, 8.666, 0.09], [4.752, 11.145, 1.626], [5.223, 4.409, 3.618], [9.727, 6.599, 7.528], [6.033, 2.892, 9.627], [0.431, 5.858, 0.594], [11.376, 3.068, 2.028]], "Ta": [[3.004, 0.437, 0.649], [4.238, 2.378, 9.344], [3.274, 7.234, 6.768], [11.249, 3.956, 0.404], [3.922, 9.134, 0.901], [10.41, 6.69, 1.585], [3.883, 3.461, 2.472], [8.122, 8.347, 7.323], [9.218, 11.185, 9.785], [4.882, 0.463, 3.41]]}}, "run_times": ["melt and quench on the learned potential PET-MAD-S 1.6 (with VASP's single points, to correct its pressure), 6 runs (97 atoms): 7,384 to 16,436 s each on 4 vCPUs (AMD EPYC).", "r²SCAN+rVV10 relaxation in VASP, 6 runs (97 atoms): 435 to 2,856 s each on 16 vCPUs (AMD EPYC, Intel Xeon).", "r²SCAN response to a field in VASP, 4 runs (97 atoms): 1,178 to 4,801 s each on 16 vCPUs (AMD EPYC, Intel Xeon).", "r²SCAN+rVV10 force constants in VASP, 4 runs (97 atoms): 535 to 1,069 s each on 16 vCPUs (AMD EPYC, Intel Xeon).", "r²SCAN+rVV10 elastic constants in VASP, 4 runs (97 atoms): 1,500 to 1,986 s each on 16 vCPUs (AMD EPYC).", "HSE06 levels in VASP, 4 runs (97 atoms): 283 to 485 s each on 16 vCPUs (AMD EPYC, Intel Xeon).", "r²SCAN optical spectrum in VASP, 4 runs (97 atoms): 636 to 1,578 s each on 16 vCPUs (AMD EPYC, Intel Xeon).", "r²SCAN+rVV10 elastic constants in VASP, with no result, 2 runs: 1,707 to 1,745 s each on 16 vCPUs (AMD EPYC)."]}